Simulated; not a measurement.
{"formula": "LiScIn2Br6", "space_group": "P2_1/c", "property": "relaxed structure and formation energy", "method": {"name": "r²SCAN+rVV10", "program": "dft"}, "notes": ["A learned potential took the relaxation's first steps, and DFT finished it. No distortion of lower symmetry was looked for, except any that an order of spins or orbitals brings, so the crystal may be unstable against one.", "The hull is built from a list of measured and predicted phases of these elements, in the same method. Most of those were relaxed by a learned potential and then loosely by DFT, which in a few left the potential's cell as it was.", "In our tests the cohesive energies of 22 transition metals missed by 0.4 eV per atom on average, and a compound carries its elements' errors in proportion.", "A label such as Br1 counts that element's sites, in the structure's order.", "The formation energy is relative to bcc Li, hcp Sc (ferromagnetic in r²SCAN+rVV10, unlike the real metal; the moments lower that metal by about 40 meV per Sc atom), fcc In and solid Br₂.", "Our list of phases has no other structure of this formula, so none was compared.", "The gap of a halide in r²SCAN+rVV10 is typically 25 to 35% too narrow, by our tests."], "values": {"formation_energy_eV_per_atom": -1.416, "energy_above_hull_meV_per_atom": 10, "cohesive_energy_eV_per_atom": 3.42, "band_gap_eV": 2.39, "gap_is_direct": false, "least_direct_gap_eV": 2.46, "density_g_per_cm3": 4.41, "volume_Å3_per_atom": 28.65, "magnetic_order": "none", "dimensions_of_bonding": 3, "is_polar": false, "nearest_neighbours_Å": {"Sc–Br": 2.64, "Li–Br": 2.72, "In–Br": 3.27}, "neighbours": {"Li": "6 Br at 2.72 Å [LiBr₆ octahedron]", "Sc": "6 Br at 2.64 Å [ScBr₆ octahedron]", "In": "8 Br at 3.27 to 3.55 Å [1 more Br at 4.08 Å]", "Br1": "1 Sc at 2.64 Å, 1 Li at 2.72 Å and 3 In (1 at 3.29, 1 at 3.50 and 1 at 3.54 Å)", "Br2": "1 Sc at 2.64 Å, 1 Li at 2.72 Å and 3 In (1 at 3.34, 1 at 3.54 and 1 at 3.55 Å)", "Br3": "1 Sc at 2.64 Å, 1 Li at 2.72 Å and 2 In at 3.27 and 3.28 Å"}, "lowest_mixture_of_other_formulas": [{"formula": "InBr", "space_group": "Cmcm", "share_of_atoms": 0.4, "formation_energy_eV_per_atom": -0.741, "structure_is_from": "the Materials Project"}, {"formula": "ScBr3", "space_group": "R-3", "share_of_atoms": 0.4, "formation_energy_eV_per_atom": -1.954, "structure_is_by_analogy": true}, {"formula": "LiBr", "space_group": "Fm-3m", "share_of_atoms": 0.2, "formation_energy_eV_per_atom": -1.736, "structure_is_from": "the Materials Project"}], "energy_above_that_mixture_meV_per_atom": 10}, "structure": {"cell": {"a": 7.277, "b": 7.48, "c": 12.753, "beta": 124.38}, "sites": [["Li", "2a", 0, 0, 0], ["Sc", "2d", 0.5, 0, 0.5], ["In", "4e", 0.2328, 0.0641, 0.7474], ["Br", "4e", 0.1697, 0.1986, 0.4657], ["Br", "4e", 0.2709, 0.7067, 0.4675], ["Br", "4e", 0.3242, 0.0053, 0.2533]], "relaxed_in": "r²SCAN+rVV10", "before_relaxation": {"source": "a calculated one from the Alexandria database", "space_group": "P2_1/c", "cell": {"a": 7.433, "b": 7.702, "c": 12.897, "beta": 124.89}, "sites": [["Li", "2a", 0, 0, 0], ["Sc", "2d", 0.5, 0, 0.5], ["In", "4e", 0.2292, 0.0723, 0.7467], ["Br", "4e", 0.1719, 0.1982, 0.4618], ["Br", "4e", 0.2657, 0.7138, 0.4621], ["Br", "4e", 0.3313, 0.0106, 0.2535]]}}, "notes_on_the_results": {"notes": ["Through its 6 Br, Li shares faces with 2 In, edges with 4 In, and corners with 6 Sc and 2 In. Through its 6 Br, Sc shares faces with 2 In, edges with 4 In, and corners with 6 Li and 2 In. Through its 8 Br, In shares faces with 1 Li and 1 Sc, edges with 2 Li, 2 Sc and 4 In, and corners with 1 Li, 1 Sc and 6 In.", "No moments survive from a start with parallel spins.", "The band gap is indirect, from a point near k = (0, 0.34, 0) to the zone-boundary point k = (0.5, 0, 0). The least direct gap lies at Γ. Here k is in the reciprocal axes of the conventional cell."], "on_the_method": {"known_error": "On compounds with a large volume per atom in our tests, it missed measured formation enthalpies by 0.06 eV per atom and volumes by 1.7% on average. Its competing phases and elements may have used any of our builds. Put on one zero, their energies agreed within 0.13 meV per atom in nine of ten, but about one magnetic run in fifty ended in another state."}}, "run_times": {"relaxation_and_ground_state": ["The learned potential PET-MAD, first guess at the structure, which DFT may not use (20 atoms): 11 s on 4 vCPUs (Intel Xeon).", "r²SCAN+rVV10 single point (20 atoms, 18 k-points, spin-polarised): 8 s on 16 vCPUs (Intel Xeon).", "r²SCAN+rVV10 relaxation, 2 runs (20 atoms): 15 s (72 k-points, 2 steps) and 21 s (18 k-points, 7 steps) on 16 vCPUs (Intel Xeon).", "r²SCAN+rVV10 single point with band energies, 3 runs (20 atoms, 24 k-points): from 6 s (bands at 9 k-points) to 17 s (bands at 53 k-points) on 16 vCPUs (Intel Xeon), summing to 33 s.", "Together these used 21 vCPU-minutes."]}}